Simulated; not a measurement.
{"formula": "HfTiCAs", "space_group": "P6_3mc", "property": "optical response and colour of a metal", "method": {"name": "r²SCAN", "program": "dft", "known_error": "In our tests on 21 metals, its reflectance near 633 nm missed the measured one by 4 percentage points in the median, but by 19 to 28 in copper, TiN and AuAl₂, and in an earlier test by 38 in VN."}, "notes": ["The spectrum is that of independent particles, without local fields or spin–orbit coupling. The free electrons' damping isn't calculated, but taken as 0.1 eV. The transitions between bands are smeared by 0.1 eV, and their lifetimes, which would smooth peaks and dips, are left out.", "A reflectance is a flat surface's at normal incidence, and the colour is that of its mirror reflection in daylight. They and ε are means over polarisations. The film is free-standing and has that mean ε, and the sunlight is AM1.5G. The sphere is far smaller than the wavelength, and a value for a range is a mean over photon energy. The dip is the lowest clear local minimum from 390 to 750 nm, and its place is only rough.", "The lowest plasmon is taken as the first energy at which ε₁ rises through zero with an ε₂ under 2, or under 5 if that zero is sharp. The strongest peak of energy loss can lie far higher. Over 8 eV ε₁ often grazes zero, so the plasmon can be many eV wide, and another zero could have counted. Its energy hasn't been tested against measurement."], "values": {"unscreened_plasma_energy_of_free_electrons_eV": 4.23, "least_unscreened_plasma_energy_over_polarisations_eV": 3.12, "polarisation_of_plasmon_and_onset": "across c", "lowest_plasmon_eV": 20.42, "interband_onset_eV": null, "reflectance_percent": {"450 nm": 42, "550 nm": 43, "633 nm": 42, "650 nm": 43}, "permittivity_at_633_nm": {"ε1": 7.5, "ε2": 15}, "dip_in_reflectance": {"wavelength_nm": 450, "reflectance_percent": 42}, "interband_ε2": {"0.5 eV": 23, "0.75 eV": 13, "1 eV": 9.9, "1.25 eV": 13, "1.5 eV": 16, "2 eV": 14, "3 eV": 14, "5 eV": 11}, "colour_CIELAB": {"L*": 72, "a*": -2, "b*": 1, "C*": 2}, "sunlight_absorbed_by_an_opaque_piece_percent": 51, "daylight_through_a_10_nm_film_percent": 28, "width_of_hyperbolic_range_eV": 0.14, "absorption_of_a_small_sphere_in_water_um2_per_um3": {"400 to 700 nm": 12, "700 to 1350 nm": 7.3}, "mean_interband_ε2_from_800_to_2500_nm": 14}, "structure": {"cell": {"a": 3.346, "c": 12.043}, "sites": [["Hf", "2b", "1/3", "2/3", 0], ["Ti", "2b", "1/3", "2/3", 0.3031], ["C", "2a", 0, 0, 0.3978], ["As", "2b", "1/3", "2/3", 0.6593]], "relaxed_in": "r²SCAN", "starting_structure": "a calculated one from the Open Quantum Materials Database"}, "ground_state": {"method": "r²SCAN", "program": "dft", "energy_above_hull_meV_per_atom": 44, "magnetic_order": "none"}, "notes_on_the_results": {"notes": ["The free electrons' plasma energy is 4.23 eV (4.7 across c and 3.1 along c). The plasmon is given for light polarised across c, where the crystal conducts best. That polarisation's ε₁ first rises through zero at 1.21 eV, but with an ε₂ of 12 that is too damped to count as a plasmon. The lowest zero that is sharp, or has little loss, is the plasmon at 20.42 eV.", "Up to 8 eV, the mean ε₂ of the transitions between bands has a local peak of 16 at 1.6 eV. For light polarised across c, the ε₂ of the transitions between bands is already over 1 at 0.3 eV, the lowest energy that is looked at, so no onset is given. A clear window, in which it stays under 1 just above the plasmon, is looked for only where the plasmon lies under 5 eV.", "At 633 nm, by axis, ε is 5.8 + 11i across c and 11 + 21i along c. Depending on the polarisation, it reflects 39% across c and 50% along c, a contrast of 11 points.", "The absorption of a small sphere of it in water has no strong, clear peak between 0.5 and 5 eV, but rises to 46 μm² per μm³ by 5 eV. The sphere's plasmon needs ε₁ near −3.5 and a small ε₂.", "From 0.82 eV to 0.96 eV the crystal is hyperbolic: ε₁ is negative for one polarisation and positive for another, and in both larger in size than ε₂. The loss matters least at 0.90 eV, where ε is −17 + 13i across c and 15 + 12i along c. Its lower end is set by the positive ε₁, and just beyond it ε is 12 + 12i along c. Its upper end is set by the negative ε₁, and just beyond it ε is −12 + 12i across c."]}, "run_times": {"this_property": ["r²SCAN single point with independent-particle optics (8 atoms, 676 k-points, 115 bands, k·p interpolation between the k-points): 84 s on 4 vCPUs (AMD EPYC)."]}}